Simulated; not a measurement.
{"material": "Ba₀.₅Ca₀.₅HfO₃/KTaO₃ on GdScO₃(001)", "family": "junctions of perovskite oxides", "design": {"substrate": "GdScO3", "face": "001", "first": "Ba0.5Ca0.5HfO3", "second": "KTaO3"}, "junction": "Ba₀.₅Ca₀.₅HfO₃/KTaO₃ on GdScO₃(001)", "structure": "perovskite", "substrate": "GdScO₃", "face": "(001)", "method": {"program": "dft", "version": "0.2.0 for most permittivities and relaxations of superlattices", "settings": "PAW at 520 eV. Each layer is relaxed in r²SCAN as a strained bulk crystal. Its band edges are those of a dielectric-dependent hybrid, which is PBE0 with its share of exact exchange set once to the inverse of the layer's electronic permittivity in r²SCAN. r²SCAN adds the shifts from a finer k-mesh and from spin–orbit coupling. The potentials at the atoms of an r²SCAN superlattice line up the two layers, whose middles are held while the interfaces relax, and the barriers are the mean of its two interfaces'."}, "check_against_measurements": {"summary": "The barrier for holes was compared with five measured junctions (Schafranek et al., 2011; Treske et al., 2015; Baniecki et al., 2017; Kim et al., 2019; Hoffmann et al., 2026), which are too few for a verdict. Two of the five are photoemission values that their authors think 0.3 and 0.4 eV too small, and two more junctions were left out since laboratories disagree. Its mean error was 0.58 eV in a value, more than the measured values' mean size of 0.34 eV, and 0.43 eV in a change between two junctions, which beats predicting no change (0.73 eV) only through one of the five. Two barriers calculated as 1.1 eV were measured as 0.16 and 0.30 eV, and one calculated as −0.54 eV as 0.15 eV. HSE06, which hadn't been chosen beforehand, did better on the same five, with 0.37 eV in a value and 0.16 eV in a change. The barrier for electrons did worse than predicting no change, with a mean error of 1.2 eV on six junctions, whose values were derived from valence offsets and gaps, or from tunnelling fits that their authors call underestimates (Kim et al., 2017 and 2019; Cho et al., 2021). Alloys and the gaps are unchecked.", "properties": {"barrier for holes": {"bar": "missed, with too few cases, an error in a change of 0.43 eV, against a bar of 0.35 and 0.73 for predicting no change, and an error in a value of 0.58 eV, against a bar of 0.17", "least_change_taken_as_resolved": "0.75 eV"}}, "failed": {"barrier for electrons": "an error in a change of 0.83 eV, against a bar of 0.13 and 0.27 for predicting no change"}}, "warnings": "An alloy is one small ordered cell, the interfaces are undoped, and the atoms don't vibrate. Whether a layer could be grown, or would relax its strain, separate or take another structure, is untested. Each bulk layer keeps a centre of inversion, so a ferroelectric is calculated unpolarised. The superlattice's free planes can polarise. In five junctions with a titanate, barring their moves in the plane changed the r²SCAN line-up by up to 0.05 eV. Relaxed in the DFT code's r²SCAN, eleven alloys' lattice constants lay from 0.1% below to 0.8% above the interpolated ones, so an alloy's strains can be out by that much. Two B cations in equal amounts are in rock-salt order, whose gap may be far from a random alloy's. The layers share an AO plane at one interface and a BO₂ plane at the other, and the barriers are the mean of the two. Those planes leave no charge even where the cations' valences differ, so any electron gas is left out.", "definitions": "The barrier for electrons is the second layer's conduction edge less the first's, and that for holes is the first's valence edge less the second's. Of the four methods, the last is the result, and the only one that the check against measurements speaks of. The substrate only sets the lattice in the plane. Strain is positive under tension, against a lattice that in an alloy is interpolated linearly between calculated ones.", "barriers_from_the_first_layer_into_the_second_eV": {"r²SCAN": {"electrons": -1.724, "holes": 0.104}, "HSE06": {"electrons": -1.768, "holes": 0.063}, "dielectric-dependent hybrid": {"electrons": -1.856, "holes": -0.112}, "that hybrid with spin–orbit coupling": {"electrons": -1.979, "holes": -0.081}}, "calculated_alignment": "between straddling and staggered, as one barrier is under 0.1 eV", "layers": [{"material": "Ba₀.₅Ca₀.₅HfO₃", "is_an_ordered_model_of_an_alloy": true, "strains_along_the_cell_vectors_in_the_plane_percent": [-3.0, -3.0], "principal_strains_in_the_plane_percent": [-3.0, -3.0], "strain_along_the_growth_percent": 3.04, "mean_bonds_A": {"Hf–O": 2.073}, "mean_B_O_B_angles_degrees": {"in the plane": 152.7, "across the plane": 159.8}, "electronic_permittivity_r2scan": 4.25, "share_of_exact_exchange": 0.235, "orbitals_of_the_edges_r2scan": {"valence": {"O 2p": 0.966, "Hf 4f": 0.008, "Ba 5p": 0.021}, "conduction": {"O 2p": 0.038, "Hf 5d": 0.961}}, "gap_eV": {"r²SCAN": 4.267, "HSE06": 5.307, "dielectric-dependent hybrid": 5.912, "that hybrid with spin–orbit coupling": 5.859}, "structure_before_relaxing_A": {"symbols": ["O", "O", "O", "O", "O", "O", "O", "O", "O", "O", "O", "O", "Hf", "Hf", "Hf", "Hf", "Ba", "Ca", "Ba", "Ca"], "cell": [[5.601, 0.0, 0.0], [0.0, 5.601, 0.0], [0.0, 0.0, 8.316414]], "positions": [[1.260225, 1.540275, -0.207902], [4.060725, 1.260225, 0.207902], [1.540275, 4.340775, -0.207902], [4.340775, 4.060725, 0.207902], [0.280061, 0.0, 2.079103], [2.520439, 2.8005, 2.079103], [1.260225, 1.540275, 4.366109], [4.060725, 1.260225, 3.950305], [1.540275, 4.340775, 4.366109], [4.340775, 4.060725, 3.950305], [-0.280061, 0.0, 6.23731], [3.080561, 2.8005, 6.23731], [0.0, 0.0, 0.0], [2.8005, 2.8005, 0.0], [0.0, 0.0, 4.158207], [2.8005, 2.8005, 4.158207], [2.8005, 0.0, 2.079103], [0.0, 2.8005, 2.079103], [2.8005, 0.0, 6.23731], [0.0, 2.8005, 6.23731]]}, "structure_after_relaxing_A": {"symbols": ["O", "O", "O", "O", "O", "O", "O", "O", "O", "O", "O", "O", "Hf", "Hf", "Hf", "Hf", "Ba", "Ca", "Ba", "Ca"], "cell": [[5.601, 0.0, 0.0], [0.0, 5.601, 0.0], [0.0, 0.0, 8.414218]], "positions": [[1.091501, 1.708995, 8.023476], [3.932206, 1.131707, 0.000234], [1.668794, 4.469293, 8.413983], [4.509499, 3.892005, 0.390742], [0.156247, 0.341509, 2.103554], [2.458731, 2.644557, 2.103554], [1.091501, 1.708995, 4.59785], [3.932206, 1.131707, 4.206875], [1.668794, 4.469293, 4.207343], [4.509499, 3.892005, 3.816367], [5.444753, -0.341509, 6.310663], [3.142269, 2.956443, 6.310663], [-0.0, 0.0, 0.0], [2.8005, 2.8005, 0.0], [-0.0, 0.0, 4.207109], [2.8005, 2.8005, 4.207109], [2.879312, -0.078894, 2.103554], [0.081324, 2.718966, 2.103554], [2.721688, 0.078894, 6.310663], [-0.081324, 2.882034, 6.310663]]}}, {"material": "KTaO₃", "is_an_ordered_model_of_an_alloy": false, "strains_along_the_cell_vectors_in_the_plane_percent": [-0.74, -0.74], "principal_strains_in_the_plane_percent": [-0.74, -0.74], "strain_along_the_growth_percent": 0.27, "mean_bonds_A": {"Ta–O": 1.987}, "mean_B_O_B_angles_degrees": {"in the plane": 179.9, "across the plane": 179.9}, "electronic_permittivity_r2scan": 4.89, "share_of_exact_exchange": 0.204, "orbitals_of_the_edges_r2scan": {"valence": {"O 2p": 1.0}, "conduction": {"Ta 5d": 1.0}}, "gap_eV": {"r²SCAN": 2.647, "HSE06": 3.602, "dielectric-dependent hybrid": 3.945, "that hybrid with spin–orbit coupling": 3.798}, "structure_before_relaxing_A": {"symbols": ["O", "O", "O", "O", "O", "O", "O", "O", "O", "O", "O", "O", "Ta", "Ta", "Ta", "Ta", "K", "K", "K", "K"], "cell": [[5.601, 0.0, 0.0], [0.0, 5.601, 0.0], [0.0, 0.0, 8.01585]], "positions": [[1.260225, 1.540275, -0.200406], [4.060725, 1.260225, 0.200406], [1.540275, 4.340775, -0.200406], [4.340775, 4.060725, 0.200406], [0.280036, 0.0, 2.003962], [2.520464, 2.8005, 2.003962], [1.260225, 1.540275, 4.208331], [4.060725, 1.260225, 3.807518], [1.540275, 4.340775, 4.208331], [4.340775, 4.060725, 3.807518], [-0.280036, 0.0, 6.011887], [3.080536, 2.8005, 6.011887], [0.0, 0.0, 0.0], [2.8005, 2.8005, 0.0], [0.0, 0.0, 4.007925], [2.8005, 2.8005, 4.007925], [2.8005, 0.0, 2.003962], [0.0, 2.8005, 2.003962], [2.8005, 0.0, 6.011887], [0.0, 2.8005, 6.011887]]}, "structure_after_relaxing_A": {"symbols": ["O", "O", "O", "O", "O", "O", "O", "O", "O", "O", "O", "O", "Ta", "Ta", "Ta", "Ta", "K", "K", "K", "K"], "cell": [[5.601, 0.0, 0.0], [0.0, 5.601, 0.0], [0.0, 0.0, 8.001545]], "positions": [[1.399723, 1.40077, 8.000824], [4.200223, 1.39973, 0.000721], [1.400777, 4.20127, 8.000824], [4.201277, 4.20023, 0.000721], [0.00093, 0.000111, 2.000386], [2.79957, 2.800611, 2.000386], [1.399723, 1.40077, 4.001493], [4.200223, 1.39973, 4.000052], [1.400777, 4.20127, 4.001493], [4.201277, 4.20023, 4.000052], [5.60007, -0.000111, 6.001159], [2.80143, 2.800389, 6.001159], [0.0, 0.0, 0.0], [2.8005, 2.8005, 0.0], [0.0, 0.0, 4.000772], [2.8005, 2.8005, 4.000772], [2.80058, -1e-06, 2.000386], [-8e-05, 2.800499, 2.000386], [2.80042, 1e-06, 6.001159], [8e-05, 2.800501, 6.001159]]}}], "superlattice": {"thicknesses_A": {"Ba₀.₅Ca₀.₅HfO₃": 23.1, "KTaO₃": 26.0}, "atoms_held": [1, 3, 6, 8, 11, 14, 17, 20, 23, 26, 29, 31, 34, 36, 39, 42, 45, 48, 51, 53, 56, 59, 63, 66, 70, 73, 76, 79, 82, 85, 89, 92, 95, 98, 102, 105, 108, 111, 115, 118], "structure_before_relaxing_A": {"symbols": ["O", "O", "O", "O", "O", "O", "O", "O", "O", "O", "O", "O", "O", "O", "O", "O", "O", "O", "O", "O", "O", "O", "O", "O", "O", "O", "O", "O", "O", "O", "O", "O", "O", "Hf", "Hf", "Hf", "Hf", "Hf", "Hf", "Hf", "Hf", "Hf", "Hf", "Hf", "Ba", "Ba", "Ba", "Ca", "Ca", "Ca", "Ba", "Ba", "Ca", "Ca", "Ca", "O", "O", "O", "O", "O", "O", "O", "O", "O", "O", "O", "O", "O", "O", "O", "O", "O", "O", "O", "O", "O", "O", "O", "O", "O", "O", "O", "O", "O", "O", "O", "O", "O", "O", "O", "O", "O", "O", "O", "Ta", "Ta", "Ta", "Ta", "Ta", "Ta", "Ta", "Ta", "Ta", "Ta", "Ta", "Ta", "Ta", "K", "K", "K", "K", "K", "K", "K", "K", "K", "K", "K", "K", "K"], "cell": [[5.601, 0.0, 0.0], [0.0, 5.601, 0.0], [0.0, 0.0, 49.144121]], "positions": [[1.091501, 1.708995, 48.753379], [1.091501, 1.708995, 8.023476], [1.091501, 1.708995, 16.437694], [3.932206, 1.131707, 8.414452], [3.932206, 1.131707, 16.82867], [1.668794, 4.469293, 49.143886], [1.668794, 4.469293, 8.413983], [1.668794, 4.469293, 16.828201], [4.509499, 3.892005, 8.80496], [4.509499, 3.892005, 17.219178], [0.156247, 0.341509, 2.103554], [0.156247, 0.341509, 10.517772], [0.156247, 0.341509, 18.93199], [2.458731, 2.644557, 2.103554], [2.458731, 2.644557, 10.517772], [2.458731, 2.644557, 18.93199], [1.091501, 1.708995, 4.59785], [1.091501, 1.708995, 13.012068], [1.091501, 1.708995, 21.426286], [3.932206, 1.131707, 4.206875], [3.932206, 1.131707, 12.621093], [3.932206, 1.131707, 21.035311], [1.668794, 4.469293, 4.207343], [1.668794, 4.469293, 12.621561], [1.668794, 4.469293, 21.035779], [4.509499, 3.892005, 3.816367], [4.509499, 3.892005, 12.230585], [4.509499, 3.892005, 20.644803], [5.444753, 5.259491, 6.310663], [5.444753, 5.259491, 14.724881], [3.142269, 2.956443, 6.310663], [3.142269, 2.956443, 14.724881], [3.142269, 2.956443, 23.139099], [-0.0, -0.0, 0.0], [-0.0, -0.0, 8.414218], [-0.0, -0.0, 16.828436], [2.8005, 2.8005, 8.414218], [2.8005, 2.8005, 16.828436], [-0.0, -0.0, 4.207109], [-0.0, -0.0, 12.621327], [-0.0, -0.0, 21.035545], [2.8005, 2.8005, 4.207109], [2.8005, 2.8005, 12.621327], [2.8005, 2.8005, 21.035545], [2.879312, 5.522106, 2.103554], [2.879312, 5.522106, 10.517772], [2.879312, 5.522106, 18.93199], [0.081324, 2.718966, 2.103554], [0.081324, 2.718966, 10.517772], [0.081324, 2.718966, 18.93199], [2.721688, 0.078894, 6.310663], [2.721688, 0.078894, 14.724881], [5.519676, 2.882034, 6.310663], [5.519676, 2.882034, 14.724881], [5.519676, 2.882034, 23.139099], [1.399723, 1.40077, 25.138765], [1.399723, 1.40077, 33.14031], [1.399723, 1.40077, 41.141855], [4.200223, 1.39973, 25.140207], [4.200223, 1.39973, 33.141752], [4.200223, 1.39973, 41.143297], [4.200223, 1.39973, 0.000721], [1.400777, 4.20127, 25.138765], [1.400777, 4.20127, 33.14031], [1.400777, 4.20127, 41.141855], [4.201277, 4.20023, 25.140207], [4.201277, 4.20023, 33.141752], [4.201277, 4.20023, 41.143297], [4.201277, 4.20023, 0.000721], [0.00093, 0.000111, 27.139872], [0.00093, 0.000111, 35.141417], [0.00093, 0.000111, 43.142962], [2.79957, 2.800611, 27.139872], [2.79957, 2.800611, 35.141417], [2.79957, 2.800611, 43.142962], [1.399723, 1.40077, 29.140979], [1.399723, 1.40077, 37.142524], [1.399723, 1.40077, 45.144069], [4.200223, 1.39973, 29.139538], [4.200223, 1.39973, 37.141083], [4.200223, 1.39973, 45.142628], [1.400777, 4.20127, 29.140979], [1.400777, 4.20127, 37.142524], [1.400777, 4.20127, 45.144069], [4.201277, 4.20023, 29.139538], [4.201277, 4.20023, 37.141083], [4.201277, 4.20023, 45.142628], [5.60007, 5.600889, 23.1391], [5.60007, 5.600889, 31.140645], [5.60007, 5.600889, 39.14219], [5.60007, 5.600889, 47.143735], [2.80143, 2.800389, 31.140645], [2.80143, 2.800389, 39.14219], [2.80143, 2.800389, 47.143735], [-0.0, -0.0, 25.139486], [-0.0, -0.0, 33.141031], [-0.0, -0.0, 41.142576], [2.8005, 2.8005, 25.139486], [2.8005, 2.8005, 33.141031], [2.8005, 2.8005, 41.142576], [2.8005, 2.8005, 0.0], [-0.0, -0.0, 29.140258], [-0.0, -0.0, 37.141803], [-0.0, -0.0, 45.143348], [2.8005, 2.8005, 29.140258], [2.8005, 2.8005, 37.141803], [2.8005, 2.8005, 45.143348], [2.80058, 5.600999, 27.139872], [2.80058, 5.600999, 35.141417], [2.80058, 5.600999, 43.142962], [5.60092, 2.800499, 27.139872], [5.60092, 2.800499, 35.141417], [5.60092, 2.800499, 43.142962], [2.80042, 1e-06, 23.1391], [2.80042, 1e-06, 31.140645], [2.80042, 1e-06, 39.14219], [2.80042, 1e-06, 47.143735], [8e-05, 2.800501, 31.140645], [8e-05, 2.800501, 39.14219], [8e-05, 2.800501, 47.143735]]}, "structure_after_relaxing_A": {"symbols": ["O", "O", "O", "O", "O", "O", "O", "O", "O", "O", "O", "O", "O", "O", "O", "O", "O", "O", "O", "O", "O", "O", "O", "O", "O", "O", "O", "O", "O", "O", "O", "O", "O", "Hf", "Hf", "Hf", "Hf", "Hf", "Hf", "Hf", "Hf", "Hf", "Hf", "Hf", "Ba", "Ba", "Ba", "Ca", "Ca", "Ca", "Ba", "Ba", "Ca", "Ca", "Ca", "O", "O", "O", "O", "O", "O", "O", "O", "O", "O", "O", "O", "O", "O", "O", "O", "O", "O", "O", "O", "O", "O", "O", "O", "O", "O", "O", "O", "O", "O", "O", "O", "O", "O", "O", "O", "O", "O", "O", "Ta", "Ta", "Ta", "Ta", "Ta", "Ta", "Ta", "Ta", "Ta", "Ta", "Ta", "Ta", "Ta", "K", "K", "K", "K", "K", "K", "K", "K", "K", "K", "K", "K", "K"], "cell": [[5.601, 0.0, 0.0], [0.0, 5.601, 0.0], [0.0, 0.0, 49.144121]], "positions": [[1.281067, 1.578247, 49.163356], [1.091501, 1.708995, 8.023476], [1.092782, 1.707757, 16.438964], [3.932206, 1.131707, 8.414452], [3.924672, 1.12926, 16.836706], [1.581974, 4.309124, 49.218515], [1.668794, 4.469293, 8.413983], [1.671108, 4.476622, 16.83761], [4.509499, 3.892005, 8.80496], [4.509409, 3.8921, 17.242682], [0.110405, 0.274898, 2.134006], [0.156247, 0.341509, 10.517772], [0.14054, 0.340557, 18.946421], [2.545984, 2.692027, 2.094428], [2.458731, 2.644557, 10.517772], [2.460406, 2.658372, 18.946458], [1.098701, 1.703765, 4.553998], [1.091501, 1.708995, 13.012068], [1.019425, 1.780161, 21.372335], [3.925029, 1.108742, 4.212868], [3.932206, 1.131707, 12.621093], [3.918777, 1.16214, 21.05982], [1.689597, 4.47045, 4.207996], [1.668794, 4.469293, 12.621561], [1.639361, 4.483571, 21.054364], [4.54906, 3.85078, 3.850386], [4.509499, 3.892005, 12.230585], [4.49947, 3.901256, 20.767669], [5.449531, 5.257127, 6.316451], [5.444753, 5.259491, 14.724881], [3.142223, 2.951513, 6.309082], [3.142269, 2.956443, 14.724881], [3.027896, 2.915688, 23.164819], [0.006162, -0.015994, 0.030365], [0.0, 0.0, 8.414218], [-0.003612, 0.002545, 16.834586], [2.8005, 2.8005, 8.414218], [2.79809, 2.804061, 16.834555], [-0.003842, -0.019044, 4.216653], [0.0, 0.0, 12.621327], [0.00019, 0.039881, 21.039545], [2.820449, 2.803149, 4.212434], [2.8005, 2.8005, 12.621327], [2.757816, 2.799479, 21.039704], [2.849248, 5.54826, 2.099223], [2.879312, 5.522106, 10.517772], [2.875772, 5.52629, 18.961692], [0.09904, 2.685865, 2.082636], [0.081324, 2.718966, 10.517772], [0.066001, 2.735114, 19.003785], [2.719924, 0.079514, 6.315362], [2.721688, 0.078894, 14.724881], [5.524818, 2.877347, 6.291524], [5.519676, 2.882034, 14.724881], [5.459678, 2.930488, 23.011884], [1.352612, 1.451377, 24.957588], [1.399723, 1.40077, 33.14031], [1.400569, 1.403451, 41.135207], [4.215119, 1.412059, 25.087917], [4.200223, 1.39973, 33.141752], [4.19785, 1.40322, 41.141321], [4.037064, 1.290392, 0.078475], [1.397739, 4.196501, 25.095278], [1.400777, 4.20127, 33.14031], [1.400853, 4.200533, 41.140356], [4.217726, 4.186562, 25.231906], [4.201277, 4.20023, 33.141752], [4.197861, 4.200479, 41.146794], [4.362049, 3.966071, 0.37904], [0.044081, 0.033432, 27.123579], [0.00093, 0.000111, 35.141417], [0.007427, 0.011205, 43.131898], [2.770068, 2.754742, 27.122596], [2.79957, 2.800611, 35.141417], [2.788601, 2.79398, 43.146884], [1.403136, 1.397205, 29.154519], [1.399723, 1.40077, 37.142524], [1.403206, 1.406748, 45.175475], [4.203444, 1.3972, 29.128548], [4.200223, 1.39973, 37.141083], [4.197994, 1.411759, 45.13794], [1.40298, 4.197502, 29.127286], [1.400777, 4.20127, 37.142524], [1.398384, 4.199483, 45.139906], [4.201733, 4.199358, 29.102821], [4.201277, 4.20023, 37.141083], [4.190657, 4.205891, 45.107358], [5.490243, 5.370106, 23.164327], [5.5969, 5.593197, 31.134185], [5.60007, 5.600889, 39.14219], [5.551645, 5.557652, 47.105812], [2.808299, 2.804322, 31.134126], [2.80143, 2.800389, 39.14219], [2.853998, 2.853831, 47.176487], [-0.032995, 0.008394, 25.104959], [0.0, 0.0, 33.141031], [-0.000374, 0.001608, 41.150966], [2.782516, 2.82563, 25.104732], [2.8005, 2.8005, 33.141031], [2.798995, 2.800943, 41.13183], [2.795704, 2.779804, 0.0042], [0.003924, -3e-05, 29.127914], [0.0, 0.0, 37.141803], [-0.007793, 0.001258, 45.159479], [2.799569, 2.795221, 29.128243], [2.8005, 2.8005, 37.141803], [2.800555, 2.809286, 45.122445], [2.798252, 5.600823, 27.131341], [2.80058, 5.600999, 35.141417], [2.797191, 5.605077, 43.138], [5.59762, 2.801488, 27.136333], [5.60092, 2.800499, 35.141417], [5.599806, 2.80248, 43.138947], [2.75134, 0.04638, 23.12011], [2.802407, -0.002322, 31.135644], [2.80042, 1e-06, 39.14219], [2.780839, 0.017833, 47.117456], [0.00037, 2.79992, 31.135619], [8e-05, 2.800501, 39.14219], [0.000403, 2.797241, 47.140033]]}}, "run_times": ["r²SCAN relaxation of a strained layer in the DFT code, 4 runs (20 atoms): 23 to 78 s each on 16 vCPUs (Intel Xeon).", "r²SCAN bands and permittivity of a strained layer in the DFT code, 2 runs (20 atoms): 56 to 100 s each on 16 vCPUs (AMD EPYC).", "r²SCAN, HSE06, dielectric-dependent hybrid and spin–orbit levels of a strained layer in the DFT code, 2 runs (20 atoms): 83 to 278 s each on 16 vCPUs (AMD EPYC, Intel Xeon).", "r²SCAN relaxation of the superlattice (120 atoms): 473 s on 16 vCPUs (Intel Xeon)."]}